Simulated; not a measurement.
{"property": "the formation energy and dipole of a step, from a vicinal face", "crystal": "MoSi₂, in the C11b structure", "terrace": "(110)", "step": "the step along [1-10]", "vicinal_face": "(1 1 -1)", "PBEsol_sizes_ang": {"terraces' width": 7.82, "step's period": 4.51, "step's height": 2.26}, "series": ["The step along [1-10] on MoSi₂(110), by the terraces' width", "The step along [1-10] between (110) terraces, on the (1 1 -1) faces of C11b crystals, by the crystal"], "method": "Plane-wave PAW DFT in VASP 6.6.1, in r²SCAN+rVV10, PBEsol, RPBE and LDA, with the datasets Si and Mo_pv (made for PBE), a cutoff of 400 eV and 0.3 eV of first-order Methfessel–Paxton smearing, from which the energies are extrapolated to none. In rVV10, b is 11.95. PBEsol relaxed the atoms, keeping their symmetry, until no force passed 0.007 eV/Å, with rough real-space projectors and 21 k-points in the whole zone. Each method's energy is a single point on that structure, stretched to the method's own bulk lattice, on 105 k-points in PBEsol and as dense a mesh in the others. Each slab's energy includes a small correction for the truncation of its Ewald sum. The runs have no spin. There is no spin–orbit, zero-point or thermal term. No reconstruction was tried, though some real faces and edges have one.", "definitions": "A vicinal face is a regular staircase of terraces and steps, each one layer high. The step's energy is the face's energy less that of its terraces, for each period or length of step, so it includes the steps' interaction at this spacing. The terraces' part is read from a straight line through the energies of relaxed flat slabs of 4 to 12 layers, whose single points have 625 k-points, at as many Mo atoms for the area projected on the terrace. That fit, and the mean that gives the terrace's work function, weight the thicker slabs more. The edge can end at different rows of atoms, and 3 such endings are given, from the lowest in PBEsol up. No edge with partly filled rows or swapped atoms was tried. An edge with more or less Si has an energy that depends on the chemical potentials. It's given midway between the limits that the pure elements set at 0 K, and at each limit, though other compounds may narrow that range. The dipole is the fall in the work function from the flat terrace's, times the face's area for each period of step and the vacuum's permittivity, and is positive with its positive end outward. Each slab was cut from the bulk crystal with a centre of inversion, so that its two faces are alike, and no atom is held. Lengths are in Å, and atoms are listed from the outermost in. Neighbours are those within 3.13 Å as cut. An atom's move and the mean change in its distances to them are from the slab as cut. Its d centre is the mean energy of its filled d states, relative to the Fermi level.", "known_errors": "This method missed our check against 13 measured step energies, some of which are free energies at high temperature. r²SCAN+rVV10's median error was 17% (PBEsol 11%, LDA 14%, RPBE 41%), within our mark of 20%, but only 61% of clearly different pairs came in the right order, where we asked for 80%. Its eight values on Cu, Ag, Pt and Pb were all within 20%, and two on TiN(100) within 31%. On Nb(110) it was five times the measured value, whose surface probably held oxygen. Its dipoles were 28% under the measured one on Cu(111), and 76% under on Pt(111). In PBEsol tests, steps' energies on Cu(111), Cu(100), Ru(0001), Mo(110) and Ir(111) stayed within ±1.5% in slabs 16 to 24 Å thick. Al's were up to 17% higher at 18 Å than at 24 Å with a denser k-mesh and wider smearing, and their dipoles were up to 3.5 times as large, or of the other sign. From 24 to 36 Å, four of Al's then stayed within ±3%, though their dipoles still moved by 10 to 28%. One on Ir(110) varied by ±9% from 18 to 30 Å, one on Pb(100) by ±10% from 18 to 24 Å, and one on Pb(111) by ±13% from 18 to 36 Å. On wide terraces of Cu and Ag, a k-mesh 1.7 times as dense each way moved them by 1 to 3%. Relaxing in each method moved those on Cu, Ru, Mo and TiN(100) by at most 0.5%. None of 13 steps found a lower structure when shaken in a cell twice as long.", "endings": [{"ending": "the first, in which the atom with fewest neighbours is Si, with 5, and each period has 1 more Si atom than the crystal and its terraces would have", "step_energy_meV_per_period": {"r²SCAN+rVV10": 239, "PBEsol": 128, "RPBE": 146, "LDA": 123}, "step_energy_meV_per_ang": {"r²SCAN+rVV10": 52.9, "PBEsol": 28.5, "RPBE": 32.0, "LDA": 27.4}, "agreement": "The methods agree on its sign, and their range is 73% of their mean.", "step_energy_at_the_Mo-rich_limit_meV_per_period": {"r²SCAN+rVV10": 607, "PBEsol": 581, "RPBE": 495, "LDA": 559}, "step_energy_at_the_Si-rich_limit_meV_per_period": {"r²SCAN+rVV10": -128, "PBEsol": -324, "RPBE": -203, "LDA": -313}, "changes_in_PBEsol's_energy_per_period_in_numerical_checks": {"a slab about 13 Å thick in place of 18": "+16 meV (12%)", "a k-mesh about 1.25 times as coarse each way": "+0 meV (0%)", "the two flat slabs of the nearest thicknesses in place of the line through all": "-5 meV (4%)"}, "trial_with_spin": "In r²SCAN+rVV10, on the relaxation's k-mesh and begun with 1 μB on each transition-metal atom, the thinner slab kept no moment over 0.05 μB.", "vicinal_face's_surface_energy_J_per_m2": {"r²SCAN+rVV10": 2.576, "PBEsol": 2.403, "RPBE": 2.002, "LDA": 2.46}, "vicinal_face's_work_function_eV": {"r²SCAN+rVV10": 4.4, "PBEsol": 4.39, "RPBE": 4.24, "LDA": 4.54}, "step_dipole_debye_per_period": {"r²SCAN+rVV10": -0.211, "PBEsol": -0.143, "RPBE": -0.217, "LDA": -0.111}, "change_in_PBEsol's_dipole_on_the_thinner_slab": "+0.004 debye (3%)", "in_PBEsol": {"missing_neighbours_per_period_beyond_the_terraces'": 4.0, "fall_in_the_step's_energy_by_relaxation_meV_per_period": 117, "slab": {"face": "(1 1 -1)", "atoms": {"Si": 32, "Mo": 15}, "thickness_in_the_terrace's_layers": 7.5, "cell_ang": [[4.513, 0.0, 0.0], [2.256, 8.141, 0.0], [0.0, 0.0, 28.6]], "upper_face's_atoms_that_lack_neighbours": ["Si at 4.51 4.41 22.40; 5 neighbours; moved by +0.00 +0.03 -0.21; bonds -1.8%", "Si at 2.26 3.05 22.19; 7 neighbours; moved by +0.00 -0.08 -0.06; bonds -1.5%", "Mo at 4.51 1.93 21.78; 8 neighbours; moved by +0.00 +0.04 -0.11; bonds -1.5%; d centre -2.50 eV", "Si at 2.26 0.66 21.51; 8 neighbours; moved by +0.00 +0.03 -0.02; bonds -0.3%", "Si at 2.26 7.52 21.16; 8 neighbours; moved by +0.00 +0.01 -0.01; bonds -0.1%", "Mo at 4.51 6.26 20.75; 9 neighbours; moved by +0.00 -0.01 -0.05; bonds -1.0%; d centre -2.60 eV", "Si at 2.26 5.04 20.64; 9 neighbours; moved by +0.00 +0.02 +0.20; bonds +1.3%"]}}}, {"ending": "the second, in which the atom with fewest neighbours is Si, with 5, and each period has no excess of either element", "step_energy_meV_per_period": {"r²SCAN+rVV10": 694, "PBEsol": 751, "RPBE": 548, "LDA": 765}, "step_energy_meV_per_ang": {"r²SCAN+rVV10": 153.3, "PBEsol": 166.4, "RPBE": 120.1, "LDA": 170.1}, "agreement": "The methods agree on its sign, and their range is 31% of their mean.", "changes_in_PBEsol's_energy_per_period_in_numerical_checks": {"a slab about 13 Å thick in place of 18": "+14 meV (2%)", "a k-mesh about 1.25 times as coarse each way": "+0 meV (0%)", "the two flat slabs of the nearest thicknesses in place of the line through all": "-5 meV (1%)"}, "trial_with_spin": "In r²SCAN+rVV10, on the relaxation's k-mesh and begun with 1 μB on each transition-metal atom, the thinner slab kept no moment over 0.05 μB.", "vicinal_face's_surface_energy_J_per_m2": {"r²SCAN+rVV10": 2.774, "PBEsol": 2.675, "RPBE": 2.174, "LDA": 2.742}, "vicinal_face's_work_function_eV": {"r²SCAN+rVV10": 4.51, "PBEsol": 4.51, "RPBE": 4.32, "LDA": 4.68}, "step_dipole_debye_per_period": {"r²SCAN+rVV10": -0.326, "PBEsol": -0.259, "RPBE": -0.294, "LDA": -0.248}, "change_in_PBEsol's_dipole_on_the_thinner_slab": "-0.009 debye (4%)", "in_PBEsol": {"missing_neighbours_per_period_beyond_the_terraces'": 4.0, "fall_in_the_step's_energy_by_relaxation_meV_per_period": 201, "slab": {"face": "(1 1 -1)", "atoms": {"Si": 32, "Mo": 16}, "thickness_in_the_terrace's_layers": 8.0, "cell_ang": [[4.513, 0.0, 0.0], [2.256, 8.141, 0.0], [0.0, 0.0, 29.0]], "upper_face's_atoms_that_lack_neighbours": ["Si at 3.38 4.76 23.03; 5 neighbours; moved by +0.00 -0.26 +0.04; bonds -1.2%", "Mo at 1.13 3.81 22.54; 7 neighbours; moved by +0.00 +0.05 -0.09; bonds -2.4%; d centre -2.30 eV", "Si at 3.38 2.51 22.22; 8 neighbours; moved by +0.00 +0.00 -0.05; bonds -1.4%", "Si at 1.13 1.29 21.85; 8 neighbours; moved by +0.00 +0.03 -0.05; bonds -0.5%", "Mo at 3.38 0.04 21.44; 8 neighbours; moved by +0.00 +0.04 -0.11; bonds -1.5%; d centre -2.41 eV", "Si at 3.38 6.94 21.20; 9 neighbours; moved by +0.00 +0.05 +0.01; bonds +1.0%", "Si at 5.64 5.68 20.97; 9 neighbours; moved by +0.00 +0.04 +0.14; bonds +0.5%"]}}}, {"ending": "the third, in which the atom with fewest neighbours is Mo, with 5, and each period has 1 fewer Si atom than the crystal and its terraces would have", "step_energy_meV_per_period": {"r²SCAN+rVV10": 1402, "PBEsol": 1522, "RPBE": 1174, "LDA": 1562}, "step_energy_meV_per_ang": {"r²SCAN+rVV10": 309.9, "PBEsol": 337.2, "RPBE": 257.2, "LDA": 347.3}, "agreement": "The methods agree on its sign, and their range is 27% of their mean.", "step_energy_at_the_Mo-rich_limit_meV_per_period": {"r²SCAN+rVV10": 1035, "PBEsol": 1069, "RPBE": 825, "LDA": 1126}, "step_energy_at_the_Si-rich_limit_meV_per_period": {"r²SCAN+rVV10": 1769, "PBEsol": 1974, "RPBE": 1524, "LDA": 1998}, "changes_in_PBEsol's_energy_per_period_in_numerical_checks": {"a slab about 13 Å thick in place of 18": "+19 meV (1%)", "a k-mesh about 1.25 times as coarse each way": "+1 meV (0%)", "the two flat slabs of the nearest thicknesses in place of the line through all": "-4 meV (0%)"}, "trial_with_spin": "In r²SCAN+rVV10, on the relaxation's k-mesh and begun with 1 μB on each transition-metal atom, the thinner slab kept up to 0.61 μB on an atom, and changed in energy by -30 meV for each period of step, with its terrace and all that lies beneath.", "vicinal_face's_surface_energy_J_per_m2": {"r²SCAN+rVV10": 3.082, "PBEsol": 3.011, "RPBE": 2.441, "LDA": 3.092}, "vicinal_face's_work_function_eV": {"r²SCAN+rVV10": 3.65, "PBEsol": 3.71, "RPBE": 3.49, "LDA": 3.93}, "step_dipole_debye_per_period": {"r²SCAN+rVV10": 0.521, "PBEsol": 0.521, "RPBE": 0.535, "LDA": 0.478}, "change_in_PBEsol's_dipole_on_the_thinner_slab": "-0.029 debye (6%)", "in_PBEsol": {"missing_neighbours_per_period_beyond_the_terraces'": 4.0, "fall_in_the_step's_energy_by_relaxation_meV_per_period": 215, "slab": {"face": "(1 1 -1)", "atoms": {"Mo": 17, "Si": 32}, "thickness_in_the_terrace's_layers": 8.5, "cell_ang": [[4.513, 0.0, 0.0], [2.256, 8.141, 0.0], [0.0, 0.0, 29.3]], "upper_face's_atoms_that_lack_neighbours": ["Mo at 2.26 5.58 23.19; 5 neighbours; moved by +0.00 -0.06 -0.13; bonds -3.9%; d centre -1.92 eV", "Si at 4.51 4.45 22.87; 7 neighbours; moved by +0.00 +0.07 -0.09; bonds -1.2%", "Si at 2.26 3.16 22.52; 8 neighbours; moved by +0.00 +0.02 -0.08; bonds -1.0%", "Mo at 4.51 1.94 22.14; 8 neighbours; moved by +0.00 +0.05 -0.09; bonds -1.1%; d centre -2.32 eV", "Si at 2.26 0.68 21.87; 8 neighbours; moved by +0.00 +0.06 +0.00; bonds +0.2%", "Si at 2.26 7.50 21.63; 9 neighbours; moved by +0.00 -0.02 +0.12; bonds +0.7%", "Mo at 4.51 6.25 21.10; 9 neighbours; moved by +0.00 -0.02 -0.06; bonds -0.6%; d centre -2.53 eV"]}}}], "terrace's_surface_energy_J_per_m2": {"r²SCAN+rVV10": 2.573, "PBEsol": 2.443, "RPBE": 2.019, "LDA": 2.504}, "terrace's_work_function_eV": {"r²SCAN+rVV10": 4.18, "PBEsol": 4.24, "RPBE": 4.02, "LDA": 4.43}, "crystal's_formation_energy_eV_per_formula_unit": {"r²SCAN+rVV10": -1.47, "PBEsol": -1.81, "RPBE": -1.4, "LDA": -1.74}, "bulk_lattices_ang": {"r²SCAN+rVV10": {"a": 3.199, "c": 7.813}, "PBEsol": {"a": 3.191, "c": 7.822}, "RPBE": {"a": 3.229, "c": 7.898}, "LDA": {"a": 3.18, "c": 7.794}}, "doubts": ["Some of these results are doubtful; see the notes after them."], "notes_on_the_results": {"doubts": ["Of the first ending: A numerical check moves PBEsol's 128 meV by 16 meV, so the values may be off by about as much.", "Of the third ending: In r²SCAN+rVV10, spin lowers the thinner slab by 30 meV for each period of step, so that method's values, which are without spin, aren't of its lowest state. The other methods weren't tried with spin."]}, "run_times": ["r²SCAN+rVV10 fit of a bulk lattice, in VASP, 3 runs (1 to 3 atoms): 108 to 1,175 s each on 16 vCPUs (AMD EPYC, Intel Xeon).", "PBEsol fit of a bulk lattice, in VASP, 3 runs (1 to 3 atoms): 34 to 464 s each on 16 vCPUs (AMD EPYC).", "RPBE fit of a bulk lattice, in VASP, 3 runs (1 to 3 atoms): 27 to 415 s each on 16 vCPUs (AMD EPYC, Intel Xeon).", "LDA fit of a bulk lattice, in VASP, 3 runs (1 to 3 atoms): 26 to 745 s each on 16 vCPUs (AMD EPYC, Intel Xeon).", "PBEsol relaxation of a slab, in VASP, 8 runs (33 to 49 atoms): 154 to 4,768 s each on 32 vCPUs (AMD EPYC).", "r²SCAN+rVV10 single point of a slab, in VASP, 10 runs (33 to 49 atoms): 136 to 8,901 s each on 32 vCPUs (AMD EPYC).", "PBEsol relaxation of a slab, in VASP, 7 runs (12 to 30 atoms): 307 to 1,913 s each on 16 vCPUs (AMD EPYC, Intel Xeon).", "r²SCAN+rVV10 single point of a slab, in VASP, 7 runs (12 to 30 atoms): 735 to 4,265 s each on 16 vCPUs (AMD EPYC, Intel Xeon).", "PBEsol single point of a slab, in VASP, 11 runs (33 to 49 atoms): 349 to 1,572 s each on 32 vCPUs (AMD EPYC).", "PBEsol single point of a slab, in VASP, 7 runs (12 to 30 atoms): 276 to 1,912 s each on 16 vCPUs (AMD EPYC).", "RPBE single point of a slab, in VASP, 5 runs (33 to 49 atoms): 682 to 1,931 s each on 32 vCPUs (AMD EPYC, Intel Xeon).", "RPBE single point of a slab, in VASP, 7 runs (12 to 30 atoms): 281 to 1,930 s each on 16 vCPUs (AMD EPYC).", "LDA single point of a slab, in VASP, 5 runs (33 to 49 atoms): 656 to 2,126 s each on 32 vCPUs (AMD EPYC, Intel Xeon).", "LDA single point of a slab, in VASP, 7 runs (12 to 30 atoms): 268 to 1,947 s each on 16 vCPUs (AMD EPYC)."]}